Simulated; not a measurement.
{"title": "HF replacing NH₂ on (*O)₃Si(NH₂), with a second HF as the proton's relay, on α-cristobalite SiO₂(101) with 4.9 NH₂ per nm²", "sort": "exchange of an end group", "process": "chemical etching, by neutral molecules or atoms in a vacuum, with no ions, light or solvent", "equation": "(*O)₃Si(NH₂) + HF(g) + HF(g) → (*O)₃SiF + HF(g) + NH₃(g)", "notation": "A star marks an atom that is bound to the rest of the solid, a dot a dangling bond, and (g) one molecule or atom in the gas.", "surface": "α-cristobalite SiO₂(101) with 4.9 NH₂ per nm².", "molecules": ["HF, hydrogen fluoride"], "series": [{"series": "A molecule breaks one of a surface atom's bonds (the etchant: HF; the surface: α-cristobalite SiO₂(101) with 4.9 NH₂ per nm²; the site: 1; the bond: to NH₂; the atom's end groups: (NH₂); the atom's bonds to the solid: 3)", "what_changes": "the proton's relay", "here": "HF"}, {"series": "A molecule breaks one of a surface atom's bonds (the etchant: HF; the proton's relay: HF; the atom's end groups: (NH₂); the atom's bonds to the solid: 3; the kind of bond: an end group's)", "what_changes": "the surface and its site", "here": "α-cristobalite SiO₂(101) with 4.9 NH₂ per nm²; site 1; (*O)₃Si(NH₂); bond to NH₂"}], "method": {"slab": "The slab was cut from the bulk crystal, with two sheets of tetrahedra. Its lowest layers are held at the bulk's places, and their cut bonds are capped with H. Its top was annealed with the learned potential PET-MAD-S 1.6, and r²SCAN+rVV10 then chose among several forms. For this record DFT relaxed all but the 40 held atoms of the slab's 120 (Si₃₂N₈H₂₄O₅₆), in a periodic cell of 12.86 by 12.86 Å at 99° (1.63 nm²) that is 25 Å high. The cell's sides and the held atoms' places were set beforehand, with our DFT code, another plane-wave PAW code.", "dft": "Plane-wave PAW DFT in VASP 6.6.1, with a cutoff of 500 eV, the Γ point alone, Gaussian smearing of 0.01 eV and a dipole correction. Each gas is one molecule in a box, at the same cutoff. The PAW datasets are VASP's F_GW_new, H_GW, N_GW_new, O_GW_new and Si, whose projectors are applied in real space on slabs. Structures were converged on r²SCAN+rVV10's own forces, to 0.03 eV/Å unless a doubt says otherwise, by our optimiser, in which a learned potential only chooses the next point. Each energy is then a single point from a fresh start, with its total moment held at a whole number. Where a closed shell on a slab had orbitals that polarise easily, or a narrow gap, a start with opposed moments was tried too, and a triplet if that won, if the gap was narrow or, in r²SCAN+rVV10, if one atom had filled and empty levels close together. A molecule with a small gap was tried at other total moments. Other methods began from r²SCAN+rVV10's moments, and on a slab kept an open shell's total. The lowest state is given, and that search can miss a lower one. The values in HSE06-D3(BJ), rev-vdW-DF2 and RPBE are such single points on r²SCAN+rVV10's structures, and not those methods' own minima or saddles. RPBE has no dispersion term, so can put a state that dispersion binds, as it does a large adsorbed molecule, far too high. Short launches in RPBE start each run, seed its spins, and print the charges of r²SCAN+rVV10's orbitals, which they then hold still. Their energies and forces, of which VASP can warn, aren't used. HSE06's exact exchange is on VASP's coarser grid (PRECFOCK = Fast), which by an estimate puts about 1% of such cases off by 0.02 to 0.05 eV, or over 10% of a small value.", "search": "Paths were searched with the potential PET-MAD (PET-MAD-S 1.6, learned from r²SCAN without spin), with D3(BJ) added. From 1 choice of reacting atoms it relaxed 163 poses with the bonds half made, tried to climb from 15 of them to saddles, and drove the bonds from 16 other starts, and found 25 paths, repeats included. 7 of the lowest paths were then tried in DFT. The record gives one that runs downhill from the gas if there is one, and otherwise the lowest, preferring those without side reactions. Each saddle has a negative curvature in DFT, and was followed down on both sides. A lower path, or another reaction altogether, may exist. Any barrier between the gas and the path's start wasn't searched for in DFT. Beside those counts, a second search from 29 new starts, with another learned potential, offered DFT two further paths. The lowest product was also sought by a second search, from new starts. Adsorbed forms were then sought again, by 350 relaxations on PET-MAD, this time also keeping those in which a proton passes to a base. Some began on the nearby NH₂ groups, which was only tried for hydrogen halides. DFT relaxed 5 of the new forms, which gave the adsorbed complex.", "clusters": "A value “on a cluster” is the slab's in HSE06-D3(BJ), plus the named method's less HSE06-D3(BJ)'s on H7F2NO3Si, which is cut from each structure around the reacting atoms, with H on its 3 cut bonds. A gas is its own cluster. Those runs are PySCF's, all-electron and scalar-relativistic (X2C), with density fitting and no counterpoise correction. The functionals are in x2c-TZVPPall with added diffuse functions, and the VV10 and rVV10 terms are evaluated on densities that were converged without them. CCSD(T) is on restricted Hartree–Fock orbitals in x2c-TZVPPall, with a frozen core, and without the empty natural orbitals that MP2 and HSE06 hardly fill. MP2 adds those orbitals and the step to x2c-QZVPPall with diffuse functions, without extrapolating. Whatever the cluster leaves out, such as most of a molecule's binding by dispersion, stays the hybrid's. As a test of the cut, the change from r²SCAN+rVV10 to HSE06-D3(BJ) in the barrier differs by 0.04 eV between cluster and slab, or 6% of that value. In six steps of deposition, ωB97M-V's values on a cluster lay a mean 0.07 eV (6%) from its values on the whole slab in our DFT code, mostly binding more, and 0.19 eV (25%) for one adsorption.", "zero_point_terms": "They are harmonic, from the vibrations of 11 atoms at and around the reacting bonds, with all the others held. DFT's are from central differences of 0.03 Å, which soften the turning of an X–H, so that a free H₂'s or HF's reads up to about 200i cm⁻¹. "}, "known_errors": ["Where 17 saddles from the same search were set against experiments, mostly for small molecules on silicon and metals, r²SCAN+rVV10's energy from the gas was off by 0.38 eV on average (70% of their mean size), and too low in 16. Against seven measured activation energies of eliminations from silanes, halodisilanes and germanes in the gas, r²SCAN+rVV10 with zero-point terms was off by 0.18 eV on average (8%), and missed our mark on the changes between like reactions (0.28 eV off, or about 100% of their mean size). On those molecules ωB97M-V (7%) and CCSD(T) (5%) met our marks. The highest step of one atom's removal didn't predict the measured activation energies of eight whole etches of Si and SiO₂, and missed our mark. Three of those, all by halogens or their atoms, had a stage for which no path to a stable product was found, and the other five were off by 0.8 eV on average (about 80%). These checks, and any counts of repeated searches, are from calculations in our DFT code, another code. The quickest 26 of 28 steps that were searched afresh in both codes had the same sort of outcome, though in one a search found only a part of the path. Their r²SCAN+rVV10 barriers and other energies differed by a mean 0.018 eV (under 2%), and by at most 0.05 eV but for two reaction energies (0.13 and 0.28 eV), whose searches probably found different products. The other 2 weren't compared.", "In a random 44 steps with a whole barrier, a harder search from another seed moved that by a mean 0.04 eV (3%), and lowered no highest saddle by over 0.05 eV, but in two it found only a barrier 0.3 or 0.5 eV (5 or 48%) higher. Of eight with a partial or stray path, it lowered one by 1.05 eV (75% of those barriers' mean). Of 11 with no barrier, it gave a saddle in one. ", "Energies are electronic ones, extrapolated to no smearing, with no zero-point, thermal or entropy terms and no spin–orbit coupling. They hold for this slab and coverage, and the slab's size wasn't varied for this case.", "A lower adsorbed form may still lie nearby. "], "doubts": ["Some of these results are doubtful; see the notes after them."], "reacting_bonds": {"mechanism_searched": "The reacting Si atom gains F, and the N atom from which it parts gains H. The proton goes by way of a second HF, which takes it and gives up one of its own.", "site_and_mechanism": "by a relay", "bonds_to_form": ["Si81–F121", "F123–H122", "N109–H124"], "bonds_to_break": ["F121–H122", "F123–H124", "Si81–N109"]}, "outcome": "Two saddles were found on the path. The step's largest rise is from the path's end to the products apart.", "values": [{"quantity": "barrier", "definition": "The energy of saddle 2 less that of the adsorbed complex. It's the path's largest rise from a minimum to a later saddle. The path itself starts 0.18 eV above the latter, and no barrier between those two was calculated.", "eV": {"r²SCAN+rVV10": 0.6, "CCSD(T) on a cluster": 0.58, "HSE06-D3(BJ)": 0.69, "rev-vdW-DF2": 0.72, "RPBE": 0.89, "ωB97M-V on a cluster": 0.57}, "agreement": "The slab's 3 methods with dispersion span 0.12 eV, or 20% of r²SCAN+rVV10's value.", "zero_point_term_to_add_eV": {"r²SCAN+rVV10": 0.06}}, {"quantity": "saddle's energy from the gas", "definition": "The energy of saddle 2 less that of the reactants apart. It's negative where the saddle lies below the gas's level.", "eV": {"r²SCAN+rVV10": -0.93, "CCSD(T) on a cluster": -0.7, "HSE06-D3(BJ)": -0.71, "rev-vdW-DF2": -0.67, "RPBE": 0.03, "ωB97M-V on a cluster": -0.76}, "agreement": "The slab's 3 methods with dispersion agree on the sign, and span 0.26 eV, or 28% of r²SCAN+rVV10's value.", "zero_point_term_to_add_eV": {"r²SCAN+rVV10": 0.22}}, {"quantity": "reverse barrier", "definition": "The energy of saddle 2 less that of the path's end. It's the largest such rise on the way back from the path's end.", "eV": {"r²SCAN+rVV10": 0.67, "CCSD(T) on a cluster": 0.75, "HSE06-D3(BJ)": 0.71, "rev-vdW-DF2": 0.73, "RPBE": 1.13, "ωB97M-V on a cluster": 0.67}, "agreement": "The slab's 3 methods with dispersion span 0.06 eV, or 9% of r²SCAN+rVV10's value.", "zero_point_term_to_add_eV": {"r²SCAN+rVV10": 0.04}}, {"quantity": "largest rise", "definition": "Each method's own largest rise from one state to a later one, between the reactants and the products, among the states that it calculated. In r²SCAN+rVV10 it's from the path's end to the products apart.", "eV": {"r²SCAN+rVV10": 0.89, "CCSD(T) on a cluster": 0.77, "HSE06-D3(BJ)": 0.8, "rev-vdW-DF2": 0.82, "RPBE": 0.89, "ωB97M-V on a cluster": 0.79}, "agreement": "The slab's 3 methods with dispersion span 0.09 eV, or 10% of r²SCAN+rVV10's value.", "zero_point_term_to_add_eV": {"r²SCAN+rVV10": -0.14}}, {"quantity": "adsorption energy", "definition": "The energy of the adsorbed complex less that of the reactants apart. It's negative where the gas binds, before it reacts. Only places near the reacting sites were searched.", "eV": {"r²SCAN+rVV10": -1.53, "CCSD(T) on a cluster": -1.28, "HSE06-D3(BJ)": -1.4, "rev-vdW-DF2": -1.39, "RPBE": -0.87, "ωB97M-V on a cluster": -1.33}, "agreement": "The slab's 3 methods with dispersion agree on the sign, and span 0.14 eV, or 9% of r²SCAN+rVV10's value. RPBE, without dispersion, has the same sign as r²SCAN+rVV10.", "zero_point_term_to_add_eV": {"r²SCAN+rVV10": 0.16}}, {"quantity": "reaction energy", "definition": "The energy of the products apart less that of the reactants apart. It's negative where the step releases energy. The surface after was relaxed from this path's end, and may not be in its lowest form.", "eV": {"r²SCAN+rVV10": -0.71, "CCSD(T) on a cluster": -0.68, "HSE06-D3(BJ)": -0.61, "rev-vdW-DF2": -0.58, "RPBE": -0.78, "ωB97M-V on a cluster": -0.65}, "agreement": "The slab's 3 methods with dispersion agree on the sign, and span 0.13 eV, or 18% of r²SCAN+rVV10's value. RPBE, without dispersion, has the same sign as r²SCAN+rVV10.", "zero_point_term_to_add_eV": {"r²SCAN+rVV10": 0.04}}, {"quantity": "reaction energy to the lowest product found", "definition": "The same equation's energy, to the lowest product of a separate search over sites and conformers, which a learned potential proposed and DFT relaxed. No path to that product was calculated. This case's series take this value. Its route or site: by a relay. In it Si81 is bonded to F121, O78, O85 and O57; F121 is bonded to Si81.", "eV": {"r²SCAN+rVV10": -0.85, "HSE06-D3(BJ)": -0.76, "rev-vdW-DF2": -0.75, "RPBE": -0.91}, "agreement": "The slab's 3 methods with dispersion agree on the sign, and span 0.10 eV, or 12% of r²SCAN+rVV10's value. RPBE, without dispersion, has the same sign as r²SCAN+rVV10."}, {"quantity": "reaction energy before anything leaves", "definition": "The energy of the path's end less that of the reactants apart.", "eV": {"r²SCAN+rVV10": -1.6, "CCSD(T) on a cluster": -1.45, "HSE06-D3(BJ)": -1.41, "rev-vdW-DF2": -1.4, "RPBE": -1.11, "ωB97M-V on a cluster": -1.43}, "agreement": "The slab's 3 methods with dispersion agree on the sign, and span 0.20 eV, or 13% of r²SCAN+rVV10's value. RPBE, without dispersion, has the same sign as r²SCAN+rVV10.", "zero_point_term_to_add_eV": {"r²SCAN+rVV10": 0.18}}, {"quantity": "desorption energy of what leaves", "definition": "The energy of the products apart less that of the path's end. It includes the surface's relaxation afterwards, and no barrier to it was searched for.", "eV": {"r²SCAN+rVV10": 0.89, "CCSD(T) on a cluster": 0.77, "HSE06-D3(BJ)": 0.8, "rev-vdW-DF2": 0.82, "RPBE": 0.33, "ωB97M-V on a cluster": 0.79}, "agreement": "The slab's 3 methods with dispersion agree on the sign, and span 0.09 eV, or 10% of r²SCAN+rVV10's value. RPBE, without dispersion, has the same sign as r²SCAN+rVV10.", "zero_point_term_to_add_eV": {"r²SCAN+rVV10": -0.14}}], "rate_constants": {"about": "log₁₀ of rates in s⁻¹ over one saddle at one site, by harmonic transition-state theory. Each takes its method's energies, and r²SCAN+rVV10's quantum vibrations of the atoms that the zero-point terms cover, with those under 50 cm⁻¹ raised to that. The spread is that of the methods with dispersion. It isn't the whole error, since tunnelling, other paths, anharmonic motion and the other atoms' entropy are left out. None is given where a barrier is too low for the theory, or from a molecule that the method binds by under 3kT. They haven't been checked against measurements, and aren't rates of growth or etching.", "tables": [{"of": "From the adsorbed complex over saddle 2. The molecule can desorb instead, so this doesn't rank gases by how readily they react. The products lie above this saddle, so the whole step can be far slower.", "rates": [{"celsius": 25, "log10_per_second": {"r²SCAN+rVV10": 1.4, "CCSD(T) on a cluster": 1.8, "HSE06-D3(BJ)": -0.1, "rev-vdW-DF2": -0.6, "RPBE": -3.5, "ωB97M-V on a cluster": 2.0}, "spread_in_decades": 2.6}, {"celsius": 250, "log10_per_second": {"r²SCAN+rVV10": 6.5, "CCSD(T) on a cluster": 6.7, "HSE06-D3(BJ)": 5.7, "rev-vdW-DF2": 5.4, "RPBE": 3.7, "ωB97M-V on a cluster": 6.8}, "spread_in_decades": 1.4}, {"celsius": 600, "log10_per_second": {"r²SCAN+rVV10": 9.2, "CCSD(T) on a cluster": 9.4, "HSE06-D3(BJ)": 8.8, "rev-vdW-DF2": 8.6, "RPBE": 7.6, "ωB97M-V on a cluster": 9.5}, "spread_in_decades": 0.9}]}, {"of": "Backwards from the path's end over saddle 2. The molecule can desorb instead, so this doesn't rank gases by how readily they react.", "rates": [{"celsius": 25, "log10_per_second": {"r²SCAN+rVV10": -0.3, "CCSD(T) on a cluster": -1.6, "HSE06-D3(BJ)": -0.9, "rev-vdW-DF2": -1.4, "RPBE": -8.1, "ωB97M-V on a cluster": -0.3}, "spread_in_decades": 1.3}, {"celsius": 250, "log10_per_second": {"r²SCAN+rVV10": 4.7, "CCSD(T) on a cluster": 3.9, "HSE06-D3(BJ)": 4.3, "rev-vdW-DF2": 4.0, "RPBE": 0.2, "ωB97M-V on a cluster": 4.7}, "spread_in_decades": 0.8}, {"celsius": 600, "log10_per_second": {"r²SCAN+rVV10": 7.3, "CCSD(T) on a cluster": 6.8, "HSE06-D3(BJ)": 7.0, "rev-vdW-DF2": 6.9, "RPBE": null, "ωB97M-V on a cluster": 7.3}, "spread_in_decades": 0.5}]}]}, "notes": ["Where two minima follow each other on the path, the saddle between them wasn't located. They can differ in conformation or in bonding."], "states": {"about": "All of these are r²SCAN+rVV10's, unless a key names another method. An atom's number is its place in the cell, and a bonded neighbour is any atom within about 1.3 times the sum of the covalent radii, which at a saddle can be a mere contact. Energies count from the surface before the step, with any arriving gas far away. An imaginary wavenumber is from DFT's curvature along a direction that the optimiser's model gave, so its size is roughly a lower limit. Stiff vibrations are the harmonic ones above 1300 cm⁻¹, of the atoms around the reacting bonds alone. A slab's gap and edges are those of the whole thin slab at its k-points, surface states and underside included, so they aren't the material's own. Where a molecule has no bound empty level, its LUMO is a state of its box. The dipole is the whole cell's, and is positive where its positive end is on top. Bader's charges are from VASP's smooth valence density, in basins that critic2 found, and in tests lay up to 0.23 e from those of our DFT code (about 6% of Si's, and 10% of H's). ", "in_order": [{"state": "the surface before the step", "is": "a minimum", "lengths_Å": {"Si81–N109": 1.71}, "stiff_vibrations_per_cm": [1560, 3468, 3613], "bonded_neighbours_Å": {"Si81": "O78 1.62, O85 1.62, O57 1.63, N109 1.71", "N109": "H117 1.01, H113 1.02, Si81 1.71"}, "bader_charges_e": {"Si81": 3.21, "N109": -1.69}, "gap_eV": {"r²SCAN+rVV10": 5.43, "HSE06-D3(BJ)": 6.05}, "band_edges_from_the_vacuum_eV": {"r²SCAN+rVV10": {"highest_filled": -5.93, "lowest_empty": -0.5}, "HSE06-D3(BJ)": {"highest_filled": -6.7, "lowest_empty": -0.64}}, "dipole_e_Å": 1.29}, {"state": "the first arriving gas", "is": "a molecule of HF", "lengths_Å": {"F121–H122": 0.92}, "stiff_vibrations_per_cm": [4055], "bonded_neighbours_Å": {"F121": "H122 0.92", "H122": "F121 0.92"}, "bader_charges_e": {"F121": -0.77, "H122": 0.77}, "homo_lumo_gap_eV": {"r²SCAN+rVV10": 9.72, "HSE06-D3(BJ)": 10.73}}, {"state": "the second arriving gas", "is": "a molecule of HF", "lengths_Å": {"F123–H124": 0.92}, "stiff_vibrations_per_cm": [4055], "bonded_neighbours_Å": {"F123": "H124 0.92", "H124": "F123 0.92"}, "bader_charges_e": {"F123": -0.77, "H124": 0.77}, "homo_lumo_gap_eV": {"r²SCAN+rVV10": 9.72, "HSE06-D3(BJ)": 10.73}}, {"state": "the adsorbed complex", "is": "a minimum off the path, the lowest that was found with the gas whole, which may lie at another site", "energy_eV": -1.53, "lengths_Å": {"F123–H122": 4.09, "F121–H122": 1.01, "F123–H124": 1.02, "H124–N109": 1.48, "H122–N111": 1.52}, "stiff_vibrations_per_cm": [1588, 2210, 2438, 3367, 3501], "bonded_neighbours_Å": {"N109": "H117 1.02, H113 1.03, Si81 1.74", "N111": "H119 1.02, H115 1.02, Si83 1.73", "F121": "H122 1.01", "H122": "F121 1.01", "F123": "H124 1.02", "H124": "F123 1.02"}, "bader_charges_e": {"N109": -1.62, "N111": -1.65, "F121": -0.81, "H122": 0.7, "F123": -0.8, "H124": 0.69, "sum over the atoms from the gas": -0.22}, "gap_eV": {"r²SCAN+rVV10": 5.34, "HSE06-D3(BJ)": 6.02}, "dipole_e_Å": 0.63}, {"state": "the path's start", "is": "a minimum", "energy_eV": -1.35, "lengths_Å": {"Si81–F121": 4.31, "F123–H122": 1.46, "N109–H124": 1.34, "F121–H122": 0.97, "F123–H124": 1.1, "Si81–N109": 1.75}}, {"state": "saddle 1", "is": "a saddle", "energy_eV": -1.1, "lengths_Å": {"Si81–F121": 2.39, "F123–H122": 1.14, "N109–H124": 1.06, "F121–H122": 1.14, "F123–H124": 1.55, "Si81–N109": 1.81}, "angles_deg": {"H122–F121–Si81": 103, "N109–Si81–F121": 74, "F121–H122–F123": 165, "H124–F123–H122": 78, "F123–H124–N109": 162, "Si81–N109–H124": 113}, "stiff_vibrations_per_cm": [1407, 1421, 1511, 1642, 1700, 2749, 3168, 3200], "bonded_neighbours_Å": {"Si81": "O78 1.60, O85 1.61, O57 1.65, N109 1.81", "N109": "H117 1.03, H113 1.04, H124 1.06, Si81 1.81", "F121": "H122 1.14", "H122": "F121 1.14, F123 1.14", "F123": "H122 1.14", "H124": "N109 1.06"}, "bader_charges_e": {"Si81": 3.22, "N109": -1.61, "F121": -0.81, "H122": 0.73, "F123": -0.8, "H124": 0.58}, "gap_eV": {"r²SCAN+rVV10": 5.43, "HSE06-D3(BJ)": 6.17}, "dipole_e_Å": 0.55}, {"state": "intermediate 1", "is": "a minimum", "energy_eV": -1.4, "lengths_Å": {"Si81–F121": 1.77, "F123–H122": 0.96, "N109–H124": 1.02, "F121–H122": 1.49, "F123–H124": 2.07, "Si81–N109": 1.89}}, {"state": "intermediate 2", "is": "a minimum", "energy_eV": -1.45, "lengths_Å": {"Si81–F121": 1.67, "F123–H122": 0.96, "N109–H124": 1.02, "F121–H122": 2.81, "F123–H124": 3.73, "Si81–N109": 1.91}, "stiff_vibrations_per_cm": [1425, 1649, 1668, 3019, 3158, 3295, 3511], "bonded_neighbours_Å": {"Si81": "O78 1.63, O85 1.69, O57 1.71, F121 1.67, N109 1.91", "N109": "H124 1.02, H117 1.03, H113 1.04, Si81 1.91", "F121": "Si81 1.67", "H122": "F123 0.96", "F123": "H122 0.96", "H124": "N109 1.02"}, "bader_charges_e": {"Si81": 3.25, "N109": -1.51, "F121": -0.86, "H122": 0.76, "F123": -0.81, "H124": 0.48}, "gap_eV": {"r²SCAN+rVV10": 5.39, "HSE06-D3(BJ)": 6.02}, "dipole_e_Å": 1.09}, {"state": "saddle 2", "is": "a saddle", "energy_eV": -0.93, "lengths_Å": {"Si81–F121": 1.6, "F123–H122": 0.95, "N109–H124": 1.01, "F121–H122": 2.5, "F123–H124": 4.69, "Si81–N109": 2.66}, "angles_deg": {"H122–F121–Si81": 80, "N109–Si81–F121": 65, "F121–H122–F123": 120, "H124–F123–H122": 61, "F123–H124–N109": 104, "Si81–N109–H124": 94}, "stiff_vibrations_per_cm": [1659, 1684, 3362, 3423, 3467, 3552], "bonded_neighbours_Å": {"Si81": "F121 1.60, O78 1.61, O57 1.62, O85 1.66", "N109": "H124 1.01, H113 1.02, H117 1.02", "F121": "Si81 1.60", "H122": "F123 0.95", "F123": "H122 0.95", "H124": "N109 1.01"}, "bader_charges_e": {"Si81": 3.25, "N109": -1.34, "F121": -0.85, "H122": 0.76, "F123": -0.8, "H124": 0.42}, "gap_eV": {"r²SCAN+rVV10": 5.17, "HSE06-D3(BJ)": 5.84}, "dipole_e_Å": 0.85}, {"state": "the path's end", "is": "a minimum", "energy_eV": -1.6, "lengths_Å": {"Si81–F121": 1.58, "F123–H122": 0.94, "N109–H124": 1.01, "F121–H122": 2.78, "F123–H124": 4.91, "Si81–N109": 4.3}, "stiff_vibrations_per_cm": [1645, 1674, 3396, 3521, 3571, 3616], "bonded_neighbours_Å": {"Si81": "F121 1.58, O78 1.60, O57 1.60, O85 1.63", "N109": "H113 1.01, H124 1.01, H117 1.02", "F121": "Si81 1.58", "H122": "F123 0.94", "F123": "H122 0.94", "H124": "N109 1.01"}, "bader_charges_e": {"Si81": 3.26, "N109": -1.25, "F121": -0.85, "H122": 0.77, "F123": -0.81, "H124": 0.44}, "gap_eV": {"r²SCAN+rVV10": 4.83, "HSE06-D3(BJ)": 5.5}, "dipole_e_Å": 0.82}, {"state": "the surface after the step", "is": "a minimum", "lengths_Å": {"Si81–F121": 1.58}, "bonded_neighbours_Å": {"Si81": "F121 1.58, O78 1.61, O57 1.61, O85 1.61", "F121": "Si81 1.58"}, "bader_charges_e": {"Si81": 3.26, "F121": -0.85}, "gap_eV": {"r²SCAN+rVV10": 5.26, "HSE06-D3(BJ)": 5.92}, "band_edges_from_the_vacuum_eV": {"r²SCAN+rVV10": {"highest_filled": -5.98, "lowest_empty": -0.72}, "HSE06-D3(BJ)": {"highest_filled": -6.76, "lowest_empty": -0.85}}, "dipole_e_Å": 0.91}, {"state": "the first leaving gas", "is": "a molecule of HF", "lengths_Å": {"F123–H122": 0.92}, "stiff_vibrations_per_cm": [4046], "bonded_neighbours_Å": {"H122": "F123 0.92", "F123": "H122 0.92"}, "bader_charges_e": {"H122": 0.75, "F123": -0.75}, "homo_lumo_gap_eV": {"r²SCAN+rVV10": 9.72, "HSE06-D3(BJ)": 10.72}}, {"state": "the second leaving gas", "is": "a molecule of NH₃", "lengths_Å": {"N109–H124": 1.01}, "stiff_vibrations_per_cm": [1662, 1664, 3448, 3570, 3572], "bonded_neighbours_Å": {"N109": "H113 1.01, H124 1.01, H117 1.01", "H124": "N109 1.01"}, "bader_charges_e": {"N109": -1.22, "H124": 0.41}, "homo_lumo_gap_eV": {"r²SCAN+rVV10": 6.21, "HSE06-D3(BJ)": 6.75}}]}, "structures": {"about": "Positions in Å of the reacting groups and the atoms that hold them, with the vacuum along +z. The minima and saddles are r²SCAN+rVV10's. The slab is periodic in its plane, so two bonded atoms may be printed a cell apart.", "the path's start": "O57 5.28 11.07 11.64; O78 3.80 13.15 12.36; Si81 5.08 12.25 12.72; O85 6.40 13.16 12.84; N109 4.70 11.54 14.28; H113 3.68 11.38 14.30; H117 5.12 10.62 14.40; F121 3.80 15.03 15.76; H122 4.35 14.25 15.93; F123 5.15 13.04 16.14; H124 4.97 12.35 15.31", "saddle 1": "O57 5.27 11.08 11.68; O78 3.78 13.09 12.36; Si81 5.08 12.28 12.81; O85 6.48 13.07 12.83; N109 4.68 11.22 14.22; H113 3.66 11.28 14.34; H117 4.90 10.22 14.05; F121 4.72 13.76 14.64; H122 5.25 13.24 15.51; F123 5.72 12.48 16.22; H124 5.13 11.56 15.13", "saddle 2": "O57 5.47 10.85 12.06; O78 4.10 13.08 12.40; Si81 5.33 12.19 12.97; O85 6.77 12.96 12.74; N109 3.75 10.52 14.33; H113 2.75 10.38 14.42; H117 4.18 9.62 14.15; F121 5.49 12.26 14.55; H122 7.89 12.30 13.86; F123 8.56 11.98 14.45; H124 4.08 10.84 15.23", "the path's end": "O57 5.34 11.01 11.75; O78 3.93 13.14 12.35; Si81 5.19 12.25 12.75; O85 6.57 13.11 12.84; N109 3.28 9.90 15.81; H113 3.10 9.22 16.54; H117 3.83 9.43 15.09; F121 5.00 11.72 14.23; H122 7.71 12.34 14.01; F123 8.32 12.02 14.65; H124 3.88 10.62 16.20"}, "notes_on_the_results": {"doubts": ["Its top sheet keeps the crystal's tilts. In r²SCAN+rVV10 another pattern of tilts is lower, by 9 meV for each NH₂."]}, "run_times": ["search for the step's paths with the learned potential PET-MAD and D3(BJ) (124 atoms): 5,347 s on 16 vCPUs (AMD EPYC).", "starts for a second search with the learned potential PET-MAD and D3(BJ) (124 atoms): 486 s on 8 vCPUs (AMD EPYC).", "searches for saddles and their ends with a learned potential, and not DFT (124 atoms): 191 s on one shared H100.", "single points on a second search's paths with the learned potential PET-MAD and D3(BJ) (124 atoms): 292 s on 4 vCPUs (AMD EPYC).", "search for the lowest product with the learned potential PET-MAD and D3(BJ), 2 runs (122 to 124 atoms): 336 to 428 s each on 16 vCPUs (AMD EPYC).", "first guesses at the step's saddles with the learned potential PET-MAD and D3(BJ) (122 atoms): 294 s on 16 vCPUs (Intel Xeon).", "relaxations with a learned potential, and not DFT (118 atoms): 12 s on one shared H100.", "checks of the proposed structures with the learned potential PET-MAD and D3(BJ) (122 atoms): 41 s on 8 vCPUs (Intel Xeon).", "search for adsorbed complexes with the learned potential PET-MAD and D3(BJ), 3 runs (124 atoms): 575 to 668 s each on 16 vCPUs (Intel Xeon).", "single points of a molecule or a capped cluster in HSE06-D3(BJ), ωB97M-V, r²SCAN+rVV10, in a triple-zeta basis, in PySCF, 10 runs (2 to 14 atoms): 7 to 80 s each on 8 vCPUs (AMD EPYC, Intel Xeon).", "CCSD(T) of a molecule or a capped cluster in a triple-zeta basis, with MP2 in a quadruple-zeta one, in PySCF, 5 runs (2 to 10 atoms): 6 to 47 s each on 8 vCPUs (AMD EPYC).", "CCSD(T) of a molecule or a capped cluster in a triple-zeta basis, with MP2 in a quadruple-zeta one, in PySCF, 5 runs (14 atoms): 170 to 184 s each on 16 vCPUs (AMD EPYC, Intel Xeon)."]}